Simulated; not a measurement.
{"formula": "Zr2Cu2Sn", "space_group": "P4/mbm", "property": "Bader charges", "method": {"name": "r²SCAN, with Bader's analysis of the density", "program": "our DFT code", "known_error": "In our tests on over 100 crystals, our DFT code's and VASP's mean charges of an element differed by 0.01 e in the median, and by about 0.3 e at most, in perchlorates, where our DFT code's match a calculation with all the electrons."}, "notes": ["A Bader charge is not an oxidation state: in a salt it's usually smaller, and in an alloy it also counts how the atoms share the space.", "Our own script averages the atoms' charges, and gives any maximum of the density on a bond between two like atoms of a non-metal or metalloid to those atoms.", "Electrons between the atoms, as in an electride, count as an atom's unless the density has a maximum there.", "The values leave out spin–orbit coupling."], "structure": {"cell": {"a": 6.726, "c": 3.992}, "sites": [["Zr", "4g", 0.166, 0.666, 0], ["Cu", "4h", 0.3739, 0.8739, 0.5], ["Sn", "2b", 0, 0, 0.5]], "relaxed_in": "r²SCAN", "starting_structure": "a calculated one from the Alexandria database"}, "values": {"mean_charges_e": {"Zr": 1.45, "Cu": -1.1, "Sn": -0.7}, "mean_basin_volumes_Å3": {"Zr": 15.5, "Cu": 17.2, "Sn": 24.9}}, "ground_state": {"method": "r²SCAN", "program": "our DFT code", "energy_above_hull_meV_per_atom": 44, "magnetic_order": "none"}, "run_times": {"this_property": ["Our DFT code, r²SCAN single point with Bader charges (10 atoms, 504 k-points): 51 s on 4 vCPUs (Intel Xeon)."]}}